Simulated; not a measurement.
{"formula": "La3Ga3Al8", "space_group": "Immm", "property": "relaxed structure and formation energy", "method": {"name": "r²SCAN", "program": "dft", "known_error": "On alloys and other crystals with few anions or none in our tests, it missed measured formation enthalpies by 0.05 eV per atom and volumes by 1.5% on average. Its competing phases and elements may have used any of our builds. Put on one zero, their energies agreed within 0.13 meV per atom in nine of ten, but about one magnetic run in fifty ended in another state."}, "notes": ["A learned potential took the relaxation's first steps, and DFT finished it. No distortion of lower symmetry was looked for, except any that an order of spins or orbitals brings, so the crystal may be unstable against one.", "The hull is built from a list of measured and predicted phases of these elements, in the same method. Most of those were relaxed by a learned potential and then loosely by DFT, which in a few left the potential's cell as it was.", "The states at the Fermi level are averaged over about 0.1 eV.", "A label such as La1 counts that element's sites, in the structure's order.", "The formation energy is relative to double hcp La, α-Ga and fcc Al.", "Our list of phases has no other structure of this formula, so none was compared."], "structure": {"cell": {"a": 4.472, "b": 10.188, "c": 12.922}, "sites": [["La", "2a", 0, 0, 0], ["La", "4i", 0, 0, 0.3216], ["Ga", "2d", 0.5, 0, 0.5], ["Ga", "4h", 0, 0.2222, 0.5], ["Al", "8l", 0, 0.2699, 0.14], ["Al", "8l", 0, 0.3695, 0.3346]], "relaxed_in": "r²SCAN", "before_relaxation": {"source": "a calculated one from the Alexandria database", "space_group": "Immm", "cell": {"a": 4.436, "b": 10.242, "c": 13.076}, "sites": [["La", "2a", 0, 0, 0], ["La", "4i", 0, 0, 0.3211], ["Ga", "2d", 0.5, 0, 0.5], ["Ga", "4h", 0, 0.2224, 0.5], ["Al", "8l", 0, 0.2707, 0.1412], ["Al", "8l", 0, 0.3704, 0.3345]]}}, "values": {"formation_energy_eV_per_atom": -0.438, "energy_above_hull_meV_per_atom": 64, "cohesive_energy_eV_per_atom": 3.94, "band_gap_eV": 0.0, "states_at_fermi_level_per_eV_per_atom": 0.29, "unenhanced_sommerfeld_coefficient_mJ_per_K2_per_mol_of_atoms": 0.69, "density_g_per_cm3": 4.75, "volume_Å3_per_atom": 21.03, "magnetic_order": "none", "dimensions_of_bonding": 3, "is_polar": false, "nearest_neighbours_Å": {"Ga–Al": 2.61, "Al–Al": 2.66, "La–Ga": 3.21, "La–Al": 3.28}, "neighbours": {"La1": "12 Al (4 at 3.29 and 8 at 3.37 Å) and 4 Ga at 3.61 Å", "La2": "4 Ga (2 at 3.21 and 2 at 3.23 Å) and 10 Al (4 at 3.28, 4 at 3.29 and 2 at 3.61 Å)", "Ga1": "4 Al at 2.96 Å, 4 Ga at 3.18 Å and 4 La at 3.21 Å [cuboctahedron]", "Ga2": "6 Al (2 at 2.61 and 4 at 2.88 Å), 2 Ga at 3.18 Å and 4 La (2 at 3.23 and 2 at 3.61 Å)", "Al1": "3 Al (2 at 2.67 and 1 at 2.71 Å), 3 Ga (2 at 2.88 and 1 at 2.96 Å) and 4 La (2 at 3.28, 1 at 3.29 and 1 at 3.61 Å)", "Al2": "1 Ga at 2.61 Å, 4 Al (1 at 2.66, 2 at 2.67 and 1 at 2.71 Å) and 4 La (2 at 3.29 and 2 at 3.37 Å)"}, "lowest_mixture_of_other_formulas": [{"formula": "LaGaAl3", "space_group": "I4mm", "share_of_atoms": 0.357, "formation_energy_eV_per_atom": -0.469, "structure_is_from": "Alexandria"}, {"formula": "LaGa2Al2", "space_group": "I4/mmm", "share_of_atoms": 0.357, "formation_energy_eV_per_atom": -0.551, "structure_is_from": "the Materials Project"}, {"formula": "LaAl3", "space_group": "P6_3/mmc", "share_of_atoms": 0.286, "formation_energy_eV_per_atom": -0.481, "structure_is_from": "the Materials Project"}], "energy_above_that_mixture_meV_per_atom": 64}, "notes_on_the_results": {"notes": ["No lower state came from starting with parallel or opposed spins.", "Its electrons could fill whole bands, but these overlap the next by at least 0.74 eV."]}, "run_times": {"relaxation_and_ground_state": ["The learned potential PET-MAD, first guess at the structure, which DFT may not use (14 atoms): 10 s on 4 vCPUs (AMD EPYC).", "r²SCAN single point, 4 runs (14 atoms): from 11 s (135 k-points, light settings) to 15 s (192 k-points, light settings) on 4 vCPUs, summing to 54 s.", "r²SCAN single point, 9 runs: from 8 s (28 atoms, 72 k-points, spin-polarised, light settings) to 21 s (28 atoms, 96 k-points, spin-polarised, light settings) on 16 vCPUs (AMD EPYC), summing to 1.9 min.", "r²SCAN relaxation, 2 runs (14 atoms, 4 steps): 10 s (135 k-points) and 13 s (288 k-points) on 16 vCPUs (AMD EPYC).", "r²SCAN single point with band energies (14 atoms, 160 k-points, bands at 148 k-points): 13 s on 16 vCPUs (AMD EPYC).", "Together these used 44 vCPU-minutes."]}}